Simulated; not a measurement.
{"formula": "AuSb3Se3", "space_group": "P2_1/m", "property": "Mössbauer parameters", "of": {"nucleus": "197Au"}, "method": {"name": "r²SCAN+rVV10", "program": "dft", "known_error": "Those of linear gold(I) were 11 to 38% too small, and those of square-planar gold(III) up to 1.9 mm/s off, most of all where the measured one is near zero."}, "notes": ["Spin–orbit coupling is left out, which can move the gradients at and beside Au and Sb. In our tests it moved some heavy elements' by next to nothing, and Bi's in Bi₂Se₃ by over half.", "The line was fitted to shifts from −1.47 to +2.45 mm/s, so one outside that range may be further off."], "values": {"sites": {"Au": {"isomer_shift_mm_per_s": null, "quadrupole_splitting_mm_per_s": -1.11, "Vzz_1e21_V_per_m2": -10.1, "asymmetry": 0.47, "Vzz_axis": "at 32° to its shortest bond (to Sb)"}}}, "structure": {"cell": {"a": 8.109, "b": 3.951, "c": 11.399, "beta": 89.71}, "sites": [["Au", "2e", 0.1312, 0.25, 0.3709], ["Sb", "2e", 0.1162, 0.25, 0.6136], ["Sb", "2e", 0.1228, 0.25, 0.1224], ["Sb", "2e", 0.6224, 0.25, 0.6575], ["Se", "2e", 0.1312, 0.25, 0.8857], ["Se", "2e", 0.6314, 0.25, 0.3634], ["Se", "2e", 0.6251, 0.25, 0.8867]], "relaxed_in": "r²SCAN+rVV10", "starting_structure": "a calculated one from the Alexandria database"}, "ground_state": {"method": "r²SCAN+rVV10", "program": "dft", "energy_above_hull_meV_per_atom": 62, "magnetic_order": "none"}, "notes_on_the_results": {"notes": ["The parameters are for atoms at rest. Velocities are for the γ ray of 77.3 keV. The splitting has the sign of eQVzz, for the ground level's tabulated quadrupole moment Q of +547 mb (Stone, IAEA, INDC(NDS)-0833, 2021).", "At Au the isomer shift comes out as +4.07 mm/s.", "At Au, a coarser mesh of k-points changes the quadrupole splitting by 0.06 mm/s.", "By Löwdin's projections in the DFT code, Au's d orbitals hold 9.60 electrons, and dxy + dx²−y² − (dxz + dyz)/2 − dz² is +0.02, with z along the axis of Vzz. These counts move charge from anions to cations, so they compare only between sites with like neighbours, and to about 0.03 electron. A positive imbalance makes Vzz more positive, but uneven p orbitals, which aren't counted, often outweigh it.", "The isomer shift is against a source in Pt, from the density at the nucleus by a straight line that is fitted to the measured shifts of 12 sites. It misses those by nearly a fifth of their range, so the shift isn't given as a value."]}, "run_times": {"this_property": ["r²SCAN+rVV10 single point with electric field gradients (14 atoms, 512 k-points): 2.0 min on 16 vCPUs (Intel Xeon).", "r²SCAN+rVV10 single point with electric field gradients on a coarser k-mesh as a check (14 atoms, 264 k-points): 3.9 min on 4 vCPUs (Intel Xeon).", "r²SCAN+rVV10 single point (14 atoms, 264 k-points): 48 s on 16 vCPUs (Intel Xeon).", "Together these used 60 vCPU-minutes."]}}